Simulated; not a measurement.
{"formula": "SrBiNbO6", "space_group": "P-31c", "property": "refractive index and optical absorption", "method": {"name": "r²SCAN by independent particles, moved to HSE06's gap, without excitons, local fields, phonons or spin–orbit coupling", "program": "dft", "known_error": "In our tests on 54 crystals with direct gaps over 1.2 eV, it missed the refractive index measured below the gap by 3% on average, while Abbe numbers were about a quarter too high, and absorption near the edge was often only half the measured."}, "notes": ["If p, d or f levels of Bi form a band edge, spin–orbit coupling mixes them, which can brighten a weak or forbidden transition, though not one that parity forbids, and can shrink the spread between polarisations.", "The onsets share the error of HSE06's gap. In our tests on 25 oxides of early transition metals to which it gave 2 to 4 eV, HSE06 missed the measured gap, mostly an edge of absorption, by 0.4 eV on average, and was usually too wide.", "The remaining notes are on the crystal's structure and ground state.", "The gap in r²SCAN is typically 20 to 30% too narrow, by our tests."], "structure": {"cell": {"a": 5.479, "c": 10.586}, "sites": [["Sr", "2b", 0, 0, 0], ["Bi", "2c", "1/3", "2/3", 0.25], ["Nb", "2d", "2/3", "1/3", 0.25], ["O", "12i", 0.0139, 0.386, 0.6436]], "relaxed_in": "r²SCAN", "starting_structure": "a calculated one from the Alexandria database"}, "values": {"refractive_index_at_long_wavelengths": 2.09, "electronic_permittivity": 4.37, "refractive_index_at_589_nm": 2.19, "refractive_index_at_589_nm_by_polarisation": {"across c": 2.27, "along c": 2.0}, "birefringence_at_long_wavelengths": 0.221, "birefringence_at_589_nm": 0.274, "abbe_number": 14, "onset_of_direct_absorption_at_1_per_μm_eV": 3.18, "onset_above_band_gap_eV": 0.18, "onset_of_direct_absorption_at_10_per_μm_eV": 3.76, "direct_absorption_at_589_nm_per_μm": 0, "efficiency_of_an_ideal_solar_cell_0.5_μm_thick_by_direct_absorption_percent": 2.7}, "ground_state": {"method": "r²SCAN", "program": "dft", "energy_above_hull_meV_per_atom": 87, "magnetic_order": "none"}, "notes_on_the_results": {"notes": ["Every transition is moved up by 0.91 eV, which makes the least direct gap 3.10 eV, as in HSE06. The band gap in HSE06 is 3.00 eV, and without phonons nothing is absorbed between the two.", "The transition across r²SCAN's least direct gap, at Γ, is weak: its Kane energy 2|p|²/m is 0.05 eV, as a mean over polarisations (0.08 across c and 0.00 along c). Several states lie at each end, and the Kane energy is summed over those at one end. The first transition at that point whose mean Kane energy is 1 eV or more lies 0.64 eV higher.", "Some polarisation reaches 1 per μm at 3.17 eV, and at 3.28 eV all of them do, a spread of 0.12 eV. By axis, it is first reached at 3.17 eV across c and 3.28 eV along c.", "Up to 10 eV, the mean ε₂, smoothed by 0.1 eV, has 5 peaks, of which the lowest in energy and the most prominent are 4.4 at 4.2 eV, 3.6 at 6.6 eV, 4.9 at 7.6 eV and 5.3 at 9.6 eV.", "Sunlight (AM1.5G) offers 1.9 mA/cm² above the band gap of 3.00 eV, of which a film 500 nm thick on a mirror, with no reflection at its front, absorbs 1.1 by direct transitions. With only the radiative loss of a perfect absorber with that gap, a film's efficiency would be 2.7%."]}, "run_times": {"this_property": ["HSE06 single point with band energies (18 atoms, 48 k-points, bands at 3 k-points): 44 s on 16 vCPUs (AMD EPYC).", "r²SCAN single point with independent-particle optics (18 atoms, 75 k-points, 152 bands, k·p interpolation between the k-points): 65 s on 4 vCPUs (AMD EPYC).", "r²SCAN single point with independent-particle optics (18 atoms, 75 k-points, 1 k-point for the optics, 47 empty bands): 15 s on 4 vCPUs (AMD EPYC).", "Together these used 17 vCPU-minutes."]}}